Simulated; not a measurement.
{"formula": "ZrSnO3", "space_group": "R-3", "property": "core-level shift in X-ray photoemission", "of": {"line": "Zr 3d", "reference": "zirconium, in space group 194"}, "method": {"name": "r²SCAN without spin–orbit coupling, with a core electron taken out of one atom in a supercell of 40 atoms, and the valence electrons relaxed (ΔSCF). Our own script subtracts the reference crystal's result", "program": "VASP 6.6.1, with our DFT code and pydefect 0.10.1 for a charged supercell's images", "known_error": "In our tests on 16 lines of oxides with a gap, 11 shifts were 0.4 to 1.5 eV above the measured ones, by 1.1 on average, and the others, which were Ti's and those of the narrow-gap Bi₂O₂Se, were up to 0.8 below them."}, "notes": ["The hole leaves the supercell charged. The screening part includes a correction of +0.51 eV for its periodic images, with the electrons' permittivity of 4.1 to 4.8 that our DFT code gives in r²SCAN.", "Counted from the valence band's top, as the known error's measurements of such crystals are too, a shift tells as much of that top as of the atom's charge. Counted from the Fermi level, as most spectra are, the line would lie higher by up to that top's real distance from the conduction band. The top is r²SCAN's, whose error differs between kinds of state, so a small shift between two crystals with unlike tops may be the functional's.", "A positive shift is a higher binding energy than the reference's. The initial-state part is from the level's depth in the ground state, and the screening part is positive where the hole is screened less well than in the reference. Satellites, vibrations and surfaces are left out.", "The level's depth is from the crystal's own cell, and the screening part from two runs of the supercell with the same settings, with the hole and without. There the hole's atom is a species of its own, and the others may have softer PAW files.", "The reference was calculated at its measured structure.", "The remaining notes are on the crystal's structure and ground state.", "The gap in r²SCAN+rVV10 is typically 20 to 30% too narrow, by our tests."], "values": {"binding_energy_from_the_valence_band_top_eV": 180.86, "binding_energy_shift_eV": 2.06, "initial_state_part_eV": 0.01, "screening_part_eV": 2.05, "counted_from": "the valence band's top", "reference_counted_from": "the Fermi level"}, "structure": {"cell": {"a": 5.425, "c": 20.283}, "sites": [["Zr", "6c", 0, 0, 0.1677], ["Sn", "6c", 0, 0, 0.392], ["O", "18f", 0.0017, 0.3425, 0.5542]], "relaxed_in": "r²SCAN+rVV10", "starting_structure": "a calculated one from the Alexandria database"}, "ground_state": {"method": "r²SCAN+rVV10", "program": "our DFT code", "energy_above_hull_meV_per_atom": 165, "magnetic_order": "none"}, "run_times": {"this_property": ["Our DFT code, r²SCAN DFPT permittivity and Born charges with their ground state (10 atoms, 128 k-points, further k-points of its own for the field's response): 11 s on 16 vCPUs (Intel Xeon).", "pydefect, image-charge correction: 1 s on 4 vCPUs (Intel Xeon).", "Its runs, timed or not, include those on its reference."]}}